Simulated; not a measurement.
{"formula": "Ta3P6TeO24", "space_group": "R3", "property": "band gap", "method": {"name": "HSE06, without phonons or spin–orbit coupling", "program": "dft", "known_error": "In our one test on a magnet of a 4d or 5d metal HSE06's gap was about 2 eV wider than the measured one, and in 44 magnetic insulators of 3d metals it missed by 0.7 eV on average."}, "notes": ["HSE06's band edges were sought on its k-mesh, at points where the ground state's bands lie at or near their edges, and where its own levels pointed to a narrower gap. So a place that symmetry doesn't fix is usually taken from those bands, and is only rough.", "Spin–orbit coupling, which is left out, may change this gap.", "An atomic sphere holds only a third to three quarters of a 4d or 5d ion's spin.", "Coordinates of k are in the reciprocal axes of the conventional cell.", "The remaining notes are on the crystal's structure and ground state.", "The magnetic orders were compared without spin–orbit coupling, which is strong on Ta, and can change which is lowest.", "r²SCAN can choose the wrong magnetic order, or give one to a crystal that really has none."], "caution": "Some of these results are doubtful; see the notes after them.", "values": {"band_gap_eV": 0.94, "gap_type": "direct", "valence_top_at": "near k = (0.36, −0.17, 0.28)", "conduction_bottom_at": "near k = (0.36, −0.17, 0.28)", "least_direct_gap_eV": 0.94, "band_gap_with_spin_orbit_eV": null, "sizes_of_the_largest_moments_within_atomic_spheres_μB": {"Ta": 0.4}}, "structure": {"cell": {"a": 8.737, "c": 22.33}, "sites": [["Ta", "3a", 0, 0, 0], ["Ta", "3a", 0, 0, 0.2149], ["Ta", "3a", 0, 0, 0.4973], ["P", "9b", -0.0028, 0.7161, 0.6065], ["P", "9b", 0.0158, 0.2831, 0.1053], ["Te", "3a", 0, 0, 0.7129], ["O", "9b", 0.0199, 0.1893, 0.163], ["O", "9b", 0.0134, 0.8234, 0.5499], ["O", "9b", 0.0723, 0.2157, 0.0514], ["O", "9b", 0.0759, 0.2419, 0.7649], ["O", "9b", 0.1459, 0.6701, 0.9298], ["O", "9b", 0.156, 0.4799, 0.114], ["O", "9b", 0.1863, 0.7382, 0.3249], ["O", "9b", 0.1747, 0.7301, 0.6192]], "relaxed_in": "r²SCAN", "starting_structure": "a guess, made by putting other elements into another crystal's structure, and relaxing or resizing it with learned potentials"}, "ground_state": {"method": "r²SCAN", "program": "dft", "energy_above_hull_meV_per_atom": 23, "band_gap_eV": 0.22, "band_gap_with_spin_orbit_eV": 0.17, "magnetic_order": "ferromagnetic"}, "notes_on_the_results": {"notes": ["Both edges belong to the majority spin.", "The conduction bands are as low at Γ, to within 0.01 eV.", "HSE06 can hold up moments and open a false gap in a compound of a 4d or 5d metal that is really a metal, as many ruthenates and molybdates are.", "HSE06 with spin–orbit coupling isn't set up here for magnets. The change that the coupling makes in r²SCAN would leave a gap of 0.89 eV, but what it does to this partly filled shell there needn't hold in HSE06."]}, "run_times": {"this_property": ["HSE06 single point with band energies, 3 runs (34 atoms, 16 k-points, spin-polarised): from 2.5 min (bands at 5 k-points) to 8.1 min (bands at 19 k-points) on 16 vCPUs (AMD EPYC), summing to 17 min.", "PBEsol+U single point, 2 runs (34 atoms, 9 k-points, spin-polarised): 19 to 21 s each on 4 vCPUs (AMD EPYC).", "PBEsol+U search for the lowest filling of the orbitals (34 atoms, 9 k-points, spin-polarised, light settings): 89 s on 4 vCPUs (AMD EPYC).", "HSE06 single point with band energies (34 atoms, 16 k-points, bands at 5 k-points, spin-polarised): 6.4 min on 16 vCPUs (AMD EPYC).", "Together these used 6.5 vCPU-hours."]}}